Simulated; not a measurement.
{"formula": "MgGa2S4", "space_group": "C2/c", "property": "surface energy and band edges", "of": {"face": "(1 0 0)", "termination": "S, with half a plane of S at 0.16 Å, S at 0.26 Å, Ga at 0.84 Å, 2 Ga at 1.17 Å, half a plane of S at 3.11 Å and 2 S at 3.37 Å beneath it as cut"}, "method": {"name": "r²SCAN on a slab, with HSE06 for the band edges that are marked so", "program": "our DFT code", "known_error": "In our tests on ten faces, ionisation energies were on average 0.4 eV off in HSE06 and 0.8 in r²SCAN, and up to 1.1 and 1.7 too low (MgO), and seven faces' affinities 0.3 and 0.4 eV off on average, and up to 0.9 and 1.2; the surface energy is untested."}, "notes": ["The cut isn't flat, but goes round some atoms.", "The cut breaks 2.8 Ga–S (2.30 Å) and 2.8 Mg–S (2.60 Å) bonds per nm², for the two new faces together.", "The slab is bare and stoichiometric. A learned potential (PET-OMat) chose its cut and starting positions, from which r²SCAN relaxed it, with its middle held. A reconstruction may have been missed.", "The remaining notes are on the crystal's structure and ground state.", "The gap in r²SCAN is typically 20 to 30% too narrow, by our tests."], "caution": "The crystal's structure or ground state is in some doubt; see the notes after the results.", "values": {"surface_energy_J_per_m2": 0.3, "ionisation_energy_eV": 6.48, "electron_affinity_eV": 3.83, "ionisation_energy_hse06_eV": 6.86, "electron_affinity_hse06_eV": 3.65, "gap_at_face_eV": 2.65, "tensile_surface_stress_averaged_over_directions_N_per_m": 0.2, "outer_atoms_move_out_from_slab_middle_A": {"S": -0.17}}, "structure": {"cell": {"a": 12.861, "b": 22.63, "c": 6.411, "beta": 108.52}, "sites": [["Mg", "4e", 0, 0.044, 0.25], ["Mg", "4e", 0, 0.2188, 0.25], ["Mg", "4e", 0, 0.8699, 0.25], ["Ga", "8f", 0.1859, 0.2996, 0.8546], ["Ga", "8f", 0.2107, 0.3748, 0.3838], ["Ga", "8f", 0.215, 0.4597, 0.8849], ["S", "8f", 0.1061, 0.0442, 0.9802], ["S", "8f", 0.1078, 0.1325, 0.4803], ["S", "8f", 0.117, 0.3025, 0.4894], ["S", "8f", 0.1281, 0.217, 0.9959], ["S", "8f", 0.13, 0.3821, 0.0029], ["S", "8f", 0.1384, 0.4594, 0.5022]], "relaxed_in": "r²SCAN", "starting_structure": "a calculated one from the Materials Project", "slab": {"atoms": 126, "thickness_A": 18.3, "surface_cell": {"a": 6.41, "b": 22.63, "gamma": 90.0}}}, "ground_state": {"method": "r²SCAN", "program": "our DFT code", "energy_above_hull_meV_per_atom": 0, "magnetic_order": "none"}, "notes_on_the_results": {"notes": ["The remaining notes are on the crystal's structure and ground state.", "Only estimates put some other structures of this formula higher, so one may still be lower. They rest partly on a stored DFT result in ABINIT's r²SCAN, shifted by a fit to the scale of our DFT code's r²SCAN, and partly on a structure that a learned potential relaxed, and DFT didn't."]}, "run_times": {"this_property": ["The learned potential PET-OMat, first guess at the structure, which DFT may not use (42 atoms): 8 s on 4 vCPUs (AMD EPYC).", "The learned potential PET-OMat, screening and relaxations of candidate slabs, 4 runs: from 2.3 min (at most 128 atoms, 1 face) to 13 min (at most 128 atoms, 14 faces) on 16 vCPUs (AMD EPYC), summing to 26 min.", "Our DFT code, r²SCAN relaxation in a fixed cell, 8 runs (cell with vacuum): from 19 s (42 atoms, 6 k-points, 5 steps) to 86 s (126 atoms, 3 k-points, 6 steps) on 16 vCPUs, summing to 5.4 min.", "Our DFT code, r²SCAN single point, 12 runs: from 10 s (42 atoms, 16 k-points) to 65 s (126 atoms, 4 k-points, cell with vacuum) on 16 vCPUs (AMD EPYC), summing to 4.8 min.", "Our DFT code, r²SCAN single point, 3 runs (42 atoms, 2 k-points, cell with vacuum): 11 to 17 s each on 4 vCPUs (AMD EPYC), summing to 45 s.", "Our DFT code, r²SCAN single point with band energies, 5 runs: from 12 s (42 atoms, 12 k-points, bands at 1 k-point) to 2.6 min (126 atoms, 4 k-points, bands at 10 k-points, cell with vacuum) on 16 vCPUs, summing to 6.6 min.", "Our DFT code, r²SCAN single point with band energies (42 atoms, 10 k-points, bands at 1 k-point): 22 s on 4 vCPUs (AMD EPYC).", "Our DFT code, HSE06 single point with band energies (42 atoms, 10 k-points, bands at 2 k-points): 30 s on 32 vCPUs (AMD EPYC).", "Our DFT code, HSE06 single point, 4 runs (2 k-points, cell with vacuum): from 27 s (42 atoms) to 99 s (84 atoms) on 16 vCPUs, summing to 3.2 min.", "Together these used 13 vCPU-hours.", "These runs were for 4 cuts of its faces together."]}}